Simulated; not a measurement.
{"formula": "ZrNb3Sn2C2", "space_group": "P3m1", "property": "surface energy and work function", "of": {"face": "(1 0 -1 1)", "terminations": ["Sn, with Nb at 0.47 Å and C at 1.17 Å beneath it as cut", "Zr, with C at 1.18 Å beneath it as cut"]}, "method": {"name": "r²SCAN on a slab", "program": "dft", "known_error": "In our r²SCAN tests, work functions were 0.2 eV too low on average and up to 0.7 (37 faces of 16 crystals), and five elements' mean surface energies within 21% of measurement; compounds' are untested."}, "notes": ["The surface stress is rough: in our test on one face of a metal, it went from 0.8 to 1.9 N/m with the mesh and the thickness.", "The cut isn't flat, but goes round some atoms.", "The slab's two sides differ, so its energy and stress are their means, and any pair of numbers is in the order of the terminations.", "The slab is bare and stoichiometric. A learned potential (PET-OMat) chose its cut and starting positions, from which r²SCAN relaxed it, with its middle held. A reconstruction may have been missed, and no other thickness was tried.", "The values leave out spin–orbit coupling."], "structure": {"cell": {"a": 3.275, "c": 14.086}, "sites": [["Zr", "1a", 0, 0, 0], ["Nb", "1a", 0, 0, 0.3373], ["Nb", "1b", "1/3", "2/3", 0.4986], ["Nb", "1b", "1/3", "2/3", 0.8256], ["Sn", "1a", 0, 0, 0.6623], ["Sn", "1b", "1/3", "2/3", 0.1737], ["C", "1c", "2/3", "1/3", 0.4179], ["C", "1c", "2/3", "1/3", 0.9082]], "relaxed_in": "r²SCAN", "starting_structure": "a calculated one from the Open Quantum Materials Database", "slab": {"atoms": 32, "thickness_A": 11.1, "surface_cell": {"a": 3.27, "b": 14.46, "gamma": 83.5}}}, "values": {"mean_surface_energy_J_per_m2": 1.73, "work_function_eV": [3.84, 3.4], "mean_tensile_surface_stress_averaged_over_directions_N_per_m": 2.4, "outer_atoms_move_out_from_slab_middle_A": [{"Sn": 0.01}, {"Zr": -0.16}]}, "ground_state": {"method": "r²SCAN", "program": "dft", "energy_above_hull_meV_per_atom": 8, "magnetic_order": "none"}, "notes_on_the_results": {"notes": ["The cut breaks 17.0 Nb–Nb (2.96 to 3.28 Å), 8.5 Sn–Sn (3.28 Å), 6.4 Nb–C (2.21 to 2.22 Å), 6.4 Nb–Sn (2.98 Å), 4.3 Zr–Nb (3.10 Å), 4.3 Zr–Sn (3.09 Å), 4.3 Zr–Zr (3.28 Å) and 2.1 Zr–C (2.29 Å) bonds per nm², for the two new faces together."]}, "run_times": {"this_property": ["The learned potential PET-OMat, first guess at the structure, which DFT may not use (8 atoms): 7 s on 4 vCPUs (AMD EPYC).", "The learned potential PET-OMat, screening and relaxations of candidate slabs, 3 runs (at most 112 atoms): from 47 s (1 face) to 5.6 min (14 faces) on 16 vCPUs (AMD EPYC), summing to 7.6 min.", "r²SCAN relaxation in a fixed cell (8 atoms, 121 k-points, cell with vacuum, 4 steps): 24 s on 4 vCPUs (Intel Xeon).", "r²SCAN relaxation in a fixed cell, 2 runs (32 atoms, 33 k-points, cell with vacuum): 33 s (5 steps) and 81 s (6 steps) on 16 vCPUs (AMD EPYC).", "r²SCAN single point, 2 runs (8 atoms): 25 s (289 k-points, cell with vacuum) and 47 s (1,445 k-points) on 4 vCPUs (Intel Xeon).", "r²SCAN single point, 4 runs: from 34 s (8 atoms, 1,564 k-points) to 63 s (32 atoms, 68 k-points, cell with vacuum) on 16 vCPUs (AMD EPYC), summing to 3.1 min.", "Together these used 3.5 vCPU-hours.", "These runs were for 3 cuts of its faces together."]}}